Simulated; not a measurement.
{"formula": "Li2BeSiO4", "space_group": "C222_1", "property": "Seebeck coefficient against doping and temperature", "of": {"carriers": "electrons"}, "method": {"name": "Boltzmann equation at a constant relaxation time, on r²SCAN's bands with spin–orbit coupling", "program": "The DFT code and BoltzTraP2 26.3.1", "known_error": "In our only tests with gaps over 1 eV in r²SCAN, on three oxides and TiCoSb, whose gaps reach 2.2 eV, it fell short of all 14 measured coefficients, typically by a third."}, "notes": ["BoltzTraP2 interpolated the bands from 139 k-points that symmetry leaves distinct, and misses further points near the edges by about 1 meV.", "Each mass is that of one parabolic band with as many electrons and the same conductivity or Seebeck coefficient.", "The values without an axis are for grains of all orientations side by side.", "While one sign of carrier conducts, the coefficient depends on how the relaxation time changes with energy, and not on its length. The second set of values has scattering in proportion to the density of states, which in doped crystals missed measurements by more, nearly always falling short, and sometimes had the wrong sign.", "The highest power factor is sought among the dopings of 10¹⁷ to 10²¹ per cm³ that give the coefficient the carriers' own sign, and leave the Fermi level within 0.5 eV of the gap.", "Doping only moves the Fermi level in the static crystal's bands, which is crude at 10²¹ per cm³. Phonon drag and polarons are left out, and whether the crystal can be so doped or so heated isn't calculated.", "The remaining notes are on the crystal's structure and ground state.", "A real form can lie above another if it is made at high pressure or temperature. DFT can also misrank two forms, as r²SCAN puts rutile above anatase, and hcp Co above bcc.", "The gap in r²SCAN is typically 20 to 30% too narrow, by our tests."], "caution": "Some of these results are doubtful; see the notes after them.", "structure": {"cell": {"a": 6.842, "b": 6.903, "c": 6.091}, "sites": [["Li", "4a", 0.1819, 0, 0], ["Li", "4b", 0, 0.3035, 0.25], ["Be", "4a", 0.8193, 0, 0], ["Si", "4b", 0, 0.68, 0.25], ["O", "8c", 0.0307, 0.1861, 0.5332], ["O", "8c", 0.1868, 0.466, 0.7808]], "relaxed_in": "r²SCAN", "starting_structure": "a calculated one from the Materials Project"}, "values": {"net_doping_per_cm3": [1e+18, 1e+19, 1e+20, 1e+21], "seebeck_coefficient_microvolt_per_K": {"300 K": [-422, -229, -78, null], "600 K": [-512, -316, -138, null], "900 K": [-566, -368, -182, null]}, "seebeck_coefficient_with_scattering_by_density_of_states_microvolt_per_K": {"300 K": [-372, -185, -51, null], "600 K": [-463, -268, -100, null], "900 K": [-515, -319, -138, null]}, "seebeck_coefficient_by_axis_microvolt_per_K": {"a": {"300 K": [-421, -229, -78, null], "600 K": [-512, -316, -138, null], "900 K": [-565, -368, -181, null]}, "b": {"300 K": [-421, -229, -78, null], "600 K": [-512, -316, -138, null], "900 K": [-565, -368, -181, null]}, "c": {"300 K": [-422, -230, -78, null], "600 K": [-512, -316, -139, null], "900 K": [-567, -370, -183, null]}}, "conductivity_over_relaxation_time_1e18_per_ohm_m_s": {"300 K": [0.048, 0.48, 4.7, null], "600 K": [0.047, 0.47, 4.6, null], "900 K": [0.046, 0.46, 4.5, null]}, "conductivity_over_relaxation_time_by_axis_1e18_per_ohm_m_s": {"a": {"300 K": [0.048, 0.47, 4.6, null], "600 K": [0.046, 0.46, 4.5, null], "900 K": [0.045, 0.45, 4.4, null]}, "b": {"300 K": [0.049, 0.49, 4.7, null], "600 K": [0.047, 0.47, 4.6, null], "900 K": [0.046, 0.46, 4.5, null]}, "c": {"300 K": [0.049, 0.49, 4.7, null], "600 K": [0.048, 0.47, 4.6, null], "900 K": [0.046, 0.46, 4.5, null]}}, "fermi_level_above_the_conduction_band_bottom_eV": {"300 K": [-0.06, 0.01, 0.13, null], "600 K": [-0.18, -0.05, 0.11, null], "900 K": [-0.32, -0.13, 0.08, null]}, "conductivity_mass_in_electron_masses": {"300 K": [0.58, 0.58, 0.61, null], "600 K": [0.6, 0.6, 0.62, null], "900 K": [0.62, 0.62, 0.63, null]}, "seebeck_mass_in_electron_masses": {"300 K": [0.57, 0.57, 0.58, null], "600 K": [0.58, 0.58, 0.58, null], "900 K": [0.58, 0.58, 0.59, null]}, "highest_power_factor_over_relaxation_time_1e10_W_per_m_K2_s": {"300 K": 3.1, "600 K": 8.7, "900 K": 16}, "doping_at_that_power_factor_per_cm3": {"300 K": 4e+19, "600 K": 1e+20, "900 K": 2e+20}, "seebeck_coefficient_at_that_power_factor_microvolt_per_K": {"300 K": -131, "600 K": -133, "900 K": -136}, "gap_of_these_bands_eV": 6.58}, "ground_state": {"method": "r²SCAN", "program": "dft", "energy_above_hull_meV_per_atom": 7, "magnetic_order": "none"}, "notes_on_the_results": {"notes": ["The bands have a gap of 6.58 eV, against a gap of 6.58 eV without spin–orbit coupling.", "Within 0.3 eV of their bottom, the conduction bands have minima at Γ (one valley).", "A null Seebeck coefficient at one doping is where the Fermi level would lie over 0.5 eV beyond the gap, which wasn't calculated.", "The remaining notes are on the crystal's structure and ground state.", "The crystal lies 7 meV per atom above another structure of this formula, one from the Materials Project in space group Pc."]}, "run_times": {"this_property": ["r²SCAN+SOC single point with band energies, 3 runs (16 atoms, 72 k-points): from 5 s (bands at 25 k-points) to 30 s (bands at 83 k-points) on 16 vCPUs, summing to 53 s.", "BoltzTraP2, band interpolation and Boltzmann transport (16 atoms, 18 bands, 139 irreducible k-points): 7 s on 4 vCPUs (Intel Xeon).", "BoltzTraP2, band interpolation and search for valleys (16 atoms, 18 bands, 139 irreducible k-points): 3 s on 4 vCPUs (Intel Xeon).", "Together these used 15 vCPU-minutes."]}}